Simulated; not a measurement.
{"formula": "Hg3VSe2F6", "space_group": "C2/m", "property": "magnetic ground state among collinear orders", "method": {"name": "r²SCAN+U+rVV10 (U = 1 eV on V)", "program": "dft", "known_error": "On oxides and halides with a U in our tests, it told rightly whether a magnet has a net moment or is an antiferromagnet in 158 of 184, missed measured ordered moments by 0.3 μB on average, and gave an order to 10 of 11 that really have none. Its competing phases and elements may have used any of our builds. Put on one zero, their energies agreed within 0.13 meV per atom in nine of ten, but about one magnetic run in fifty ended in another state."}, "notes": ["The moments are spins alone, and a site's is that within a sphere whose radius is about 0.4 of its atom's shortest bond.", "The values with spin–orbit coupling rest on a further run, with no atom moved and the spins started along c. All the others leave it out.", "In our tests on five chlorides and bromides, the gap in r²SCAN with a U was up to 1.5 eV too narrow. We have tested no fluoride, whose gap may be several eV too narrow.", "A U can give moments to a compound with one d electron that really has none, as it does the metal SrVO₃, and VO₂, whose ions really pair.", "With a U, an order of the d orbitals can distort a crystal far more than it really does."], "caution": "Some of these results are doubtful; see the notes after them.", "values": {"magnetic_order": "ferromagnetic", "kind_of_order_is_decided_in_this_method": false, "net_moment_μB_per_formula_unit": 1.0, "magnetisation_T": 0.056, "site_moments_μB": {"V": 0.79}, "with_spin_orbit": {"sizes_of_spin_moments_μB": {"V": 0.79}, "net_spin_moment_μB_per_formula_unit": 1.0}, "without_it_on_the_same_k_points": {"sizes_of_spin_moments_μB": {"V": 0.79}, "net_spin_moment_μB_per_formula_unit": 1.0}, "list_of_orders": [{"order": "parallel spins", "energy_meV_per_magnetic_atom": 0}, {"order": "spins opposed in none of the V–V pairs at 4.65 Å and half at 7.15 Å", "energy_meV_per_magnetic_atom": 0.0}, {"order": "spins opposed in none of the V–V pairs at 4.65 Å and all at 7.15 Å", "energy_meV_per_magnetic_atom": 0.0}, {"order": "spins opposed in all of the V–V pairs at 4.65 Å and half at 7.15 Å", "energy_meV_per_magnetic_atom": 0.2}]}, "structure": {"cell": {"a": 12.341, "b": 7.207, "c": 4.651, "beta": 90.42}, "sites": [["Hg", "2a", 0, 0, 0], ["Hg", "4e", 0.25, 0.25, 0], ["V", "2d", 0, 0.5, 0.5], ["Se", "4i", 0.1666, 0, 0.6997], ["F", "4i", 0.3732, 0, 0.2751], ["F", "8j", 0.0604, 0.3146, 0.2806]], "relaxed_in": "r²SCAN+U+rVV10 (U = 1 eV on V)", "starting_structure": "a calculated one, made by putting other elements into a structure from the Materials Project or the Crystallography Open Database and relaxing it with the learned potential PET-OMat"}, "ground_state": {"method": "r²SCAN+U+rVV10", "program": "dft", "energy_above_hull_meV_per_atom": 0}, "notes_on_the_results": {"notes": ["By their coarse meshes of k-points, the list's energies can be several meV off.", "The lowest orders that were compared lie within 1 meV per magnetic atom of each other, so in this method the crystal would order only below about 10 K, if at all, unless other pairs of spins couple more strongly.", "The crystal's relaxation moved far from the starting structure.", "The crystal's relaxation began in space group P-3m1 with 12 atoms in the primitive cell, and didn't keep that symmetry.", "The magnetic order is undecided, since the lowest states are too close to rank with confidence. One of them has opposed spins and no net moment, and the values are for another.", "This is the lowest state found from 11 collinear starts. The list's distances and energies, per V, are from rougher runs with fewer k-points, on the structure relaxed from parallel spins. With the full k-points, and relaxed only where that promised a gain, the best other state lies within 0.1 meV per V of it. The gap depends on the order: in r²SCAN+U+rVV10 and on the same k-points, another state, with opposed spins and no net moment, has a gap that is 0.07 eV wider. The list leaves out further states, from +0.2 up.", "The electrons with a U may settle in several states, and this is the lowest that a search found in this cell. The orbitals with a U have less symmetry than the starting structure, and the atoms were free to follow."]}}